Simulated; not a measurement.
{"formula": "ClF", "space_group": "P2_1/c", "property": "spin–orbit splittings at the band edges", "method": {"name": "r²SCAN with spin–orbit coupling", "program": "dft", "known_error": "In our tests on 11 semiconductors with no atom heavier than tellurium, r²SCAN's split-off energies were typically 5% under the measured ones (in Carrier and Wei, arXiv:cond-mat/0403409), while its gaps are usually too narrow, and its spin splittings have had only one test against measurement (Sakano et al., arXiv:1205.3005)."}, "notes": ["The bands, and so the gap, were made self-consistent with spin–orbit coupling, with no atom moved.", "The crystal has an inversion, which with time reversal keeps every level twofold, so no band's spins are split.", "Coordinates of k are in the reciprocal axes of the conventional cell.", "The remaining notes are on the crystal's structure and ground state.", "In a crystal of molecules, the gap in r²SCAN+rVV10 was typically 35 to 45% narrower than by G₀W₀ in our tests."], "values": {"r²SCAN_gap_without_the_coupling_eV": 2.42, "r²SCAN_gap_with_the_coupling_eV": 2.41, "valence_top_at": "zone-boundary point k = (0.5, 0, 0)", "conduction_bottom_at": "zone-boundary point k = (0.5, 0, 0)", "valence_spin_splitting_meV": 0, "valence_spin_splitting_coefficient_α_eV_Å": 0, "conduction_spin_splitting_meV": 0, "conduction_spin_splitting_coefficient_α_eV_Å": 0}, "structure": {"cell": {"a": 6.153, "b": 3.767, "c": 6.318, "beta": 104.59}, "sites": [["Cl", "4e", 0.1637, 0.007, 0.2923], ["F", "4e", 0.382, 0.2174, 0.8503]], "relaxed_in": "r²SCAN+rVV10", "starting_structure": "a calculated one from the Materials Project"}, "ground_state": {"method": "r²SCAN+rVV10", "program": "dft", "energy_above_hull_meV_per_atom": 65, "magnetic_order": "none"}, "notes_on_the_results": {"notes": ["Without the coupling, neither edge is a threefold level that lies clear of the other bands, so no split-off energy is given.", "The remaining notes are on the crystal's structure and ground state.", "Another structure of this formula, one from Alexandria in space group P2_12_12_1, lies 7 meV per atom below the crystal."]}, "run_times": {"this_property": ["r²SCAN single point, 2 runs (8 atoms): 7 s (60 k-points) and 11 s (250 k-points) on 4 vCPUs (AMD EPYC).", "r²SCAN single point with band energies, 3 runs (8 atoms, 60 k-points): from 7 s (bands at 31 k-points) to 28 s (bands at 138 k-points) on 4 vCPUs, summing to 56 s.", "r²SCAN+SOC single point with band energies (8 atoms, 60 k-points, with a search for the band edges over many further k-points): 7 s on 16 vCPUs (AMD EPYC).", "Together these used 6.8 vCPU-minutes."]}}